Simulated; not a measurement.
{"formula": "Mg2NbPt3", "space_group": "P4/mmm", "property": "Bader charges", "method": {"name": "r²SCAN, with Bader's analysis of the density", "program": "our DFT code", "known_error": "In our tests on over 100 crystals, our DFT code's and VASP's mean charges of an element differed by 0.01 e in the median, and by about 0.3 e at most, in perchlorates, where our DFT code's match a calculation with all the electrons."}, "notes": ["Sites are numbered by element in the order of the structure's list, and are given only where an element's atoms differ by 0.05 e or more.", "A Bader charge is not an oxidation state: in a salt it's usually smaller, and in an alloy it also counts how the atoms share the space.", "Our own script averages the atoms' charges, and gives any maximum of the density on a bond between two like atoms of a non-metal or metalloid to those atoms.", "Electrons between the atoms, as in an electride, count as an atom's unless the density has a maximum there.", "The values leave out spin–orbit coupling."], "values": {"mean_charges_e": {"Mg": 1.61, "Nb": 1.24, "Pt": -1.49}, "charges_of_unlike_sites_e": {"Pt1": -1.69, "Pt2": -1.39}, "mean_basin_volumes_Å3": {"Mg": 5.1, "Nb": 13.1, "Pt": 23.6}}, "structure": {"cell": {"a": 2.903, "c": 11.177}, "sites": [["Mg", "2g", 0, 0, 0.3406], ["Nb", "1a", 0, 0, 0], ["Pt", "1d", 0.5, 0.5, 0.5], ["Pt", "2h", 0.5, 0.5, 0.1722]], "relaxed_in": "r²SCAN", "starting_structure": "a calculated one from the Alexandria database"}, "ground_state": {"method": "r²SCAN", "program": "our DFT code", "energy_above_hull_meV_per_atom": 18, "magnetic_order": "none"}, "run_times": {"this_property": ["Our DFT code, r²SCAN single point with Bader charges (6 atoms, 864 k-points): 15 s on 4 vCPUs (AMD EPYC)."]}}